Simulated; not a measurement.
{"formula": "Hf2Nb4C3S3", "space_group": "C2/c", "property": "orbital make-up of the electronic states", "method": {"name": "r²SCAN, with Löwdin's projections of the states", "program": "our DFT code", "known_error": "In our tests on 61 crystals, our DFT code and VASP agreed within 0.05 eV on a centre and 1 point on a share nine times in ten, but another choice of orbitals often changes a share by 10 to 60% of itself, and typically moves a centre by 0.1 eV, or by 0.3 for an early metal's d and 0.7 for a metal's p."}, "notes": ["Our DFT code projects the states on free atoms' orbitals, made orthogonal by Löwdin's method, and our own script averages over energy, so counts and shares are approximate.", "A shell's centre is the mean energy of the middle 80% of its filled states, over all its element's atoms, and its marks are the means around their 10% and 90% points. Its count includes its share of the bonds, so a formally empty shell has one too.", "Energies are from the Fermi level, and states are counted down to −17 eV. A shell may have gaps between its marks, so its centre is a mean and needn't be a level. Weight in a distant band can pull a mark far out, and the centre too.", "Densities of states are of both spins, and are converged to about 5%, except beside narrow peaks and in dips. Those at the Fermi level are averaged over about 0.1 eV, so beside a steep edge they take in its tail.", "The rest of the states lies in shells that aren't named, such as most elements' outer s, or in no orbital, as between the atoms. Most metals' empty p shells aren't projected on, so their neighbours' counts and shares take in part of that weight.", "These states are calculated without spin–orbit coupling, which would split Hf 5d."], "values": {"filled_shells": {"Hf 5d": {"electrons_per_atom": 3.0, "centre_eV": null, "lower_mark_eV": null, "upper_mark_eV": -1.0}, "Nb 4d": {"electrons_per_atom": 4.1, "centre_eV": -3.85, "lower_mark_eV": null, "upper_mark_eV": -0.7}, "C 2p": {"electrons_per_atom": 3.3, "centre_eV": -4.56, "lower_mark_eV": -6.3, "upper_mark_eV": -3.3}, "S 3p": {"electrons_per_atom": 4.6, "centre_eV": -5.58, "lower_mark_eV": -7.4, "upper_mark_eV": -3.3}}, "states_at_the_fermi_level_per_eV_per_atom": 0.29, "mean_states_per_eV_per_atom_in_ranges_from_the_fermi_level": {"−1.5 to 0 eV": 0.26, "−0.3 to 0 eV": 0.29, "0 to 0.3 eV": 0.29, "0 to 1.5 eV": 0.5}, "shares_at_the_fermi_level_percent": {"Nb 4d": 66, "Hf 5d": 16, "S 3p": 7, "C 2p": 6, "the rest": 5}, "states_at_the_fermi_level_per_eV_per_atom_of_its_element": {"Hf 5d": 0.27, "Nb 4d": 0.57, "C 2p": 0.067, "S 3p": 0.084}}, "structure": {"cell": {"a": 10.059, "b": 5.831, "c": 12.073, "beta": 106.02}, "sites": [["Hf", "8f", 0.0512, 0.0843, 0.8982], ["Nb", "8f", 0.1146, 0.4219, 0.0919], ["Nb", "8f", 0.2166, 0.4152, 0.408], ["C", "4c", 0.25, 0.25, 0], ["C", "8f", 0.0808, 0.2432, 0.5], ["S", "4e", 0, 0.5753, 0.25], ["S", "8f", 0.1708, 0.0888, 0.2496]], "relaxed_in": "r²SCAN", "starting_structure": "a calculated one from the Open Quantum Materials Database"}, "ground_state": {"method": "r²SCAN", "program": "our DFT code", "energy_above_hull_meV_per_atom": 0, "magnetic_order": "none"}, "notes_on_the_results": {"notes": ["Part of Hf 5d lies far down, among the s bands, which pull its lower mark down to −11.4 eV, and can pull its centre too, which comes out at −4.68 eV, so neither is given as a value.", "Part of Nb 4d lies far down, among the s bands, which pull its lower mark down to −9.2 eV, so that isn't given as a value.", "Within 1.5 eV of the Fermi level the density of states, per eV and atom and averaged over about 0.1 eV, is highest (0.79) at the upper end of that range. Within 1.5 eV of the Fermi level it is lowest (0.14) at −1.15 eV."]}, "run_times": {"this_property": ["Our DFT code, r²SCAN single point with density of states (24 atoms, 147 k-points, 1,014-point k-mesh for the density of states): 2.7 min on 16 vCPUs (Intel Xeon)."]}}